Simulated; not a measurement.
{"formula": "Co3OF5", "space_group": "P-1", "property": "refractive index and optical absorption", "method": {"name": "r²SCAN+U by independent particles, moved to HSE06's gap, without excitons, local fields, phonons or spin–orbit coupling", "program": "dft", "known_error": "We have no test on magnets, and in our tests on 54 other crystals with direct gaps over 1.2 eV, it missed the refractive index measured below the gap by 3% on average."}, "notes": ["In a magnet one shift for all transitions is crude, and those within an ion's own shell, which colour many such crystals, are missing.", "The onsets share the error of HSE06's gap. In our tests on 44 magnetic insulators of 3d metals, HSE06 missed the measured gap, mostly an edge of absorption, by 0.7 eV on average, and was usually too wide.", "Coordinates of k are in the reciprocal axes of the conventional cell.", "The remaining notes are on the crystal's structure and ground state.", "In our tests on five chlorides and bromides, the gap in r²SCAN with a U was up to 1.5 eV too narrow. We have tested no fluoride, whose gap may be several eV too narrow.", "r²SCAN+U can choose the wrong magnetic order, or give one to a crystal that really has none."], "values": {"refractive_index_at_long_wavelengths": 1.82, "electronic_permittivity": 3.3, "refractive_index_at_589_nm": 1.95, "refractive_index_at_589_nm_by_polarisation": {"at 44° from a": 1.63, "at 40° from c": 1.77, "at 46° from a": 2.38}, "birefringence_at_long_wavelengths": 0.485, "birefringence_at_589_nm": 0.745, "abbe_number": null, "onset_of_direct_absorption_at_1_per_μm_eV": 2.65, "onset_above_band_gap_eV": 0.15, "onset_of_direct_absorption_at_10_per_μm_eV": 2.72, "direct_absorption_at_589_nm_per_μm": 0, "efficiency_of_an_ideal_solar_cell_0.5_μm_thick_by_direct_absorption_percent": 9.0}, "structure": {"cell": {"a": 4.669, "b": 5.596, "c": 7.786, "alpha": 87.65, "beta": 88.68, "gamma": 88.23}, "sites": [["Co", "1a", 0, 0, 0], ["Co", "1e", 0.5, 0.5, 0], ["Co", "2i", 0.0124, 0.3242, 0.6639], ["Co", "2i", 0.4706, 0.8538, 0.6782], ["O", "2i", 0.2045, 0.0337, 0.7697], ["F", "2i", 0.1958, 0.6992, 0.103], ["F", "2i", 0.2098, 0.3617, 0.4268], ["F", "2i", 0.3016, 0.2036, 0.1066], ["F", "2i", 0.3077, 0.5388, 0.7621], ["F", "2i", 0.307, 0.8685, 0.4364]], "relaxed_in": "r²SCAN+U (U = 2.3 eV on Co)", "starting_structure": "a calculated one from the Materials Project"}, "ground_state": {"method": "r²SCAN+U", "program": "dft", "energy_above_hull_meV_per_atom": 49, "magnetic_order": "ferrimagnetic"}, "notes_on_the_results": {"notes": ["Every transition is moved up by 1.15 eV, which makes the least direct gap 2.65 eV, as in HSE06. The band gap in HSE06 is 2.49 eV, and without a phonon or the flip of a spin nothing is absorbed between the two.", "The transition across r²SCAN+U's least direct gap, at the zone-boundary point k = (0.5, 0.5, 0.5), is weak: its Kane energy 2|p|²/m is 0.07 eV, as a mean over polarisations. No transition at that point up to 3.0 eV higher has a mean Kane energy of 1 eV. But absorption is strong just above that gap, so the transition across the least direct gap doesn't describe the edge.", "Some polarisation reaches 1 per μm at 2.65 eV, and at 3.43 eV all of them do, a spread of 0.79 eV. The first polarisation lies at 38° from a and the last at 47° from a, 83° apart.", "Up to 10 eV, the mean ε₂, smoothed by 0.1 eV, has 6 peaks, of which the lowest in energy and the most prominent are 2.4 at 3.1 eV, 3.0 at 3.8 eV, 1.4 at 5.0 eV and 1.1 at 6.0 eV.", "The mean index rises by 0.2470 from 656 to 486 nm, for an Abbe number of 3.9, which doesn't count, since the crystal absorbs at or near those wavelengths.", "Sunlight (AM1.5G) offers 6.3 mA/cm² above the band gap of 2.49 eV, of which a film 500 nm thick on a mirror, with no reflection at its front, absorbs 4.5 by direct transitions. With only the radiative loss of a perfect absorber with that gap, a film's efficiency would be 9.0%.", "The remaining notes are on the crystal's structure and ground state.", "Another structure of this formula, one from the Materials Project in space group Pmn2_1, lies 6 meV per atom below the crystal."]}, "run_times": {"this_property": ["HSE06 single point with band energies (18 atoms, 40 k-points, bands at 4 k-points, spin-polarised): 2.1 min on 16 vCPUs (AMD EPYC).", "r²SCAN+U single point with independent-particle optics (18 atoms, 192 k-points, 48-point k-mesh for the optics, 171 bands, k·p interpolation between the k-points, spin-polarised): 82 s on 16 vCPUs (AMD EPYC).", "r²SCAN+U single point with independent-particle optics (18 atoms, 192 k-points, 1 k-point for the optics, 53 empty bands, spin-polarised): 3.8 min on 16 vCPUs (AMD EPYC).", "Together these used 1.9 vCPU-hours."]}}